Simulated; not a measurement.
{"formula": "CoIr7", "space_group": "Fm-3m", "property": "vacancy", "of": {"defect": "Co vacancy", "charge": 0}, "method": {"name": "r²SCAN supercell, relaxed in a fixed cell", "program": "dft", "known_error": "In 25 pure metals the vacancy's energy was 0.3 eV from the measured one on average and up to 1.1 eV off; no alloy or metallic compound was checked, and of magnetic compounds only two oxides, whose O vacancies were 0.3 and 0.9 eV too high."}, "notes": ["It is in a ferromagnetic supercell of 48 atoms that repeats every 9.4 Å.", "The values leave out spin–orbit coupling.", "The remaining notes are on the crystal's structure and ground state.", "r²SCAN puts the magnetic metals Cr, Fe and Co too low in energy beside many of their compounds, so one that has been made can seem unstable, most of all where that element is among its competing phases.", "r²SCAN can give a metal moments that are too large, or that the real one lacks, and can choose the wrong order."], "caution": "Some of these results are doubtful; see the notes after them.", "values": {"formation_energy_with_its_atom_put_in_its_element_eV": 1.55, "the_same_with_no_atom_moved_eV": 1.58, "element_as": "ferromagnetic fcc Co (space group Fm-3m, lower in r²SCAN than its usual form)", "change_of_net_moment_muB": -2.4}, "structure": {"cell": {"a": 7.643}, "sites": [["Co", "4a", 0, 0, 0], ["Ir", "4b", 0.5, 0.5, 0.5], ["Ir", "24d", 0, 0.25, 0.25]], "relaxed_in": "r²SCAN", "starting_structure": "a calculated one from the Alexandria database"}, "ground_state": {"method": "r²SCAN", "program": "dft", "energy_above_hull_meV_per_atom": 1, "magnetic_order": "ferromagnetic", "kind_of_order_is_decided_in_this_method": false}, "notes_on_the_results": {"notes": ["Relaxing moves the nearest atoms: 12 Ir by 0.02 Å inwards.", "A learned potential (PET-OMat) gave DFT its first guess, and found no other low minimum by pushing the atoms around this vacancy.", "The crystal lies above a mixture that has elemental Co, so Co's chemical potential in it may be above the element's, which would raise the energy by as much.", "The remaining notes are on the crystal's structure and ground state.", "The magnetic order is undecided, since the lowest states are too close to rank with confidence."]}, "run_times": {"this_property": ["The learned potential PET-OMat, relaxations of a supercell with a vacancy (47 atoms, 1 defect position): 15 s on 16 vCPUs (AMD EPYC).", "r²SCAN relaxation in a fixed cell, 2 runs (3×3×3 k-mesh, spin-polarised, 4 steps): 69 s (47 atoms) and 84 s (48 atoms) on 16 vCPUs (Intel Xeon).", "r²SCAN single point, 2 runs (8 atoms, spin-polarised): 24 s (162 k-points) and 3.3 min (1,296 k-points) on 4 vCPUs (Intel Xeon).", "r²SCAN single point, 2 runs (47 atoms, spin-polarised): 61 s (3×3×3 k-mesh) and 4.8 min (6×6×6 k-mesh) on 16 vCPUs (Intel Xeon).", "Together these used 2.5 vCPU-hours.", "Its runs, timed or not, include those on the perfect crystal, but not any shared ones behind its element's energy."]}}